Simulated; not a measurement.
{"formula": "Ag3ReBr6Cl2", "space_group": "C2/m", "property": "magnetic ground state among collinear orders", "method": {"name": "r²SCAN+rVV10", "program": "dft", "known_error": "On oxides and halides that come out as metals without a U in our tests, it told rightly whether a magnet has a net moment or is an antiferromagnet in 25 of 44, and gave moments to 32 of 38 that have no magnetic order. Its competing phases and elements may have used any of our builds. Put on one zero, their energies agreed within 0.13 meV per atom in nine of ten, but about one magnetic run in fifty ended in another state."}, "notes": ["The moments are spins alone, and a site's is that within a sphere whose radius is about 0.4 of its atom's shortest bond. That holds only a third to three quarters of a 4d or 5d ion's spin.", "A label such as Ag1 counts that element's sites, in the structure's order.", "The values with spin–orbit coupling rest on a further run, with no atom moved and the spins started along c. All the others leave it out.", "The polarisation is averaged over about 0.1 eV.", "Without a U, r²SCAN+rVV10 can turn an insulating oxide or halide with moments into a metal.", "The magnetic orders were compared without spin–orbit coupling, which is strong on Re, and can change which is lowest.", "r²SCAN+rVV10 can give a metal moments that are too large, or that the real one lacks, and can choose the wrong order."], "caution": "Some of these results are doubtful; see the notes after them.", "values": {"magnetic_order": "ferromagnetic", "kind_of_order_is_decided_in_this_method": true, "net_moment_μB_per_formula_unit": 2.0, "magnetisation_T": 0.074, "site_moments_μB": {"Ag1": -0.06, "Ag2": -0.09, "Re": 1.69, "Cl": -0.07}, "spin_polarisation_at_fermi_level_percent": 96, "whole_band_gap_of_the_insulating_spin_eV": 1.03, "with_spin_orbit": {"sizes_of_spin_moments_μB": {"Re": 1.63}, "net_spin_moment_μB_per_formula_unit": 1.95}, "without_it_on_the_same_k_points": {"sizes_of_spin_moments_μB": {"Re": 1.69}, "net_spin_moment_μB_per_formula_unit": 2.0}, "list_of_orders": [{"order": "parallel spins", "energy_meV_per_magnetic_atom": 0}, {"order": "spins opposed in all of the Re–Re pairs at 6.18 Å, none at 7.41 Å and none at 8.02 Å", "energy_meV_per_magnetic_atom": 13.3}, {"order": "spins opposed in none of the Re–Re pairs at 6.18 Å, half at 7.41 Å and 1/4 at 8.02 Å", "energy_meV_per_magnetic_atom": 22}, {"order": "spins opposed in none of the Re–Re pairs at 6.18 Å, all at 7.41 Å and half at 8.02 Å", "energy_meV_per_magnetic_atom": 39}]}, "structure": {"cell": {"a": 14.225, "b": 7.409, "c": 6.184, "beta": 103.42}, "sites": [["Ag", "2a", 0, 0, 0], ["Ag", "4f", 0.25, 0.25, 0.5], ["Re", "2d", 0, 0.5, 0.5], ["Br", "4i", 0.3856, 0, 0.7497], ["Br", "8j", 0.0962, 0.2584, 0.7374], ["Cl", "4i", 0.165, 0, 0.2552]], "relaxed_in": "r²SCAN+rVV10", "starting_structure": "a calculated one from the Alexandria database"}, "ground_state": {"method": "r²SCAN+rVV10", "program": "dft", "energy_above_hull_meV_per_atom": 40}, "notes_on_the_results": {"notes": ["By their coarse meshes of k-points, the list's energies can be several meV off.", "This is the lowest state found from 15 collinear starts. The list's distances and energies, per Re, are from rougher runs with fewer k-points, on the structure relaxed from parallel spins. With the full k-points, and relaxed only where that promised a gain, the best other state lies 12.2 meV per Re higher. The list leaves out further states, from +40 up.", "The ground state's Fermi level lies about 0.5 eV below a gap of about 0.5 eV, with 1 hole between them for every 12 atoms. It is a half-metal, with its gap in the minority spin."]}}